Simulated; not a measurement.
{"formula": "C16H12CdN6O4", "space_group": "C2/c", "property": "orbital make-up of the electronic states", "method": {"name": "r²SCAN+rVV10, with Löwdin's projections of the states", "program": "our DFT code", "known_error": "In our tests on 61 crystals, our DFT code and VASP agreed within 0.05 eV on a centre and 1 point on a share nine times in ten, but another choice of orbitals often changes a share by 10 to 60% of itself, and typically moves a centre by 0.1 eV, or by 0.3 for an early metal's d and 0.7 for a metal's p."}, "notes": ["Our DFT code projects the states on free atoms' orbitals, made orthogonal by Löwdin's method, and our own script averages over energy, so counts and shares are approximate.", "A shell's centre is the mean energy of the middle 80% of its filled states, over all its element's atoms, and its marks are the means around their 10% and 90% points. Its count includes its share of the bonds, so a formally empty shell has one too.", "What a shell has below the lowest energy that is counted, as in the 2s bands of N, O and F, is left out, so its count can be short.", "In our tests against measurement (in arXiv:1505.05245 and arXiv:2007.11150), r²SCAN put the d states of Zn and Cd 1.6 to 3.2 eV too high.", "Energies are from the valence-band top, and states are counted down to −12 eV, or −17 for Cd 4d. A shell may have gaps between its marks, so its centre is a mean and needn't be a level. Weight in a distant band can pull a mark far out, and the centre too.", "The shares of the highest filled and the lowest empty state are means over any states that are degenerate with them. Those within 0.3 eV can differ, since a flatter band nearby can outweigh that state.", "The rest of the states lies in shells that aren't named, such as most elements' outer s, or in no orbital, as between the atoms. Most metals' empty p shells aren't projected on, so their neighbours' counts and shares take in part of that weight.", "The remaining notes are on the crystal's structure and ground state.", "The gap in r²SCAN+rVV10 is typically 20 to 30% too narrow, by our tests."], "values": {"filled_shells": {"Cd 4d": {"electrons_per_atom": 10.0, "centre_eV": -6.95, "lower_mark_eV": -7.8, "upper_mark_eV": -5.0}, "C 2p": {"electrons_per_atom": 2.5, "centre_eV": -5.75, "lower_mark_eV": -9.5, "upper_mark_eV": -2.2}, "O 2p": {"electrons_per_atom": 4.8, "centre_eV": -3.61, "lower_mark_eV": -7.6, "upper_mark_eV": -0.7}, "N 2p": {"electrons_per_atom": 3.4, "centre_eV": -4.97, "lower_mark_eV": -10.0, "upper_mark_eV": -0.9}, "H 1s": {"electrons_per_atom": 0.6, "centre_eV": -6.24, "lower_mark_eV": -9.9, "upper_mark_eV": -4.1}}, "shares_within_0.3_eV_of_the_valence_band_top_percent": {"N 2p": 42, "O 2p": 40, "C 2p": 15, "the rest": 2}, "shares_within_0.3_eV_of_the_conduction_band_bottom_percent": {"C 2p": 64, "N 2p": 24, "O 2p": 4, "H 1s": 3, "the rest": 5}, "shares_of_the_highest_filled_state_percent": {"N 2p": 43, "O 2p": 41, "C 2p": 15, "the rest": 1}, "shares_of_the_lowest_empty_state_percent": {"C 2p": 65, "N 2p": 25, "O 2p": 3, "H 1s": 3, "the rest": 5}}, "structure": {"cell": {"a": 24.046, "b": 9.487, "c": 6.908, "beta": 102.77}, "sites": [["Cd", "4e", 0, 0.0771, 0.25], ["C", "8f", 0.0493, 0.3313, 0.971], ["C", "8f", 0.0923, 0.3131, 0.1614], ["C", "8f", 0.0969, 0.1285, 0.6268], ["C", "8f", 0.1138, 0.2173, 0.4773], ["C", "8f", 0.1458, 0.3788, 0.1948], ["C", "8f", 0.1664, 0.2854, 0.5231], ["C", "8f", 0.183, 0.3659, 0.3764], ["C", "8f", 0.2015, 0.2738, 0.7229], ["O", "8f", 0.0471, 0.0696, 0.5832], ["O", "8f", 0.2464, 0.3425, 0.7814], ["N", "8f", 0.0773, 0.2329, 0.3003], ["N", "8f", 0.1308, 0.1113, 0.802], ["N", "8f", 0.1812, 0.1833, 0.842], ["H", "8f", 0.0392, 0.2295, 0.898], ["H", "8f", 0.0096, 0.3732, 0.9999], ["H", "8f", 0.065, 0.402, 0.8706], ["H", "8f", 0.1573, 0.4389, 0.0767], ["H", "8f", 0.2055, 0.1694, 0.9838], ["H", "8f", 0.224, 0.4189, 0.4076]], "relaxed_in": "r²SCAN+rVV10", "starting_structure": "a measured one from the Crystallography Open Database"}, "ground_state": {"method": "r²SCAN+rVV10", "program": "our DFT code", "energy_above_hull_meV_per_atom": 205, "magnetic_order": "none"}, "run_times": {"this_property": ["Our DFT code, r²SCAN+rVV10 single point with density of states (78 atoms, 36 k-points, 441-point k-mesh for the density of states): 4.0 min on 16 vCPUs (AMD EPYC)."]}}